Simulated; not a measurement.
{"formula": "Ni3Cu", "space_group": "P-6m2", "property": "optical response and colour of a metal", "method": {"name": "r²SCAN", "program": "dft", "known_error": "In our tests on 21 metals, its reflectance near 633 nm missed the measured one by 4 percentage points in the median, but by 19 to 28 in copper, TiN and AuAl₂, and in an earlier test by 38 in VN."}, "notes": ["The spectrum is that of independent particles, without local fields or spin–orbit coupling. The free electrons' damping isn't calculated, but taken as 0.1 eV. The transitions between bands are smeared by 0.1 eV, and their lifetimes, which would smooth peaks and dips, are left out.", "A reflectance is a flat surface's at normal incidence, and the colour is that of its mirror reflection in daylight. They and ε are means over polarisations. The film is free-standing and has that mean ε, and the sunlight is AM1.5G. The sphere is far smaller than the wavelength, and a value for a range is a mean over photon energy.", "r²SCAN puts the filled d bands of Cu too high, so any transitions from them begin too low, in a true metal by some tenths of an eV. These are the figures of the magnetic order that is given, and can change much with that order. The plasma energy and colour can be far off if the moments are false.", "The lowest plasmon is taken as the first energy at which ε₁ rises through zero with an ε₂ under 2, or under 5 if that zero is sharp.", "The remaining notes are on the crystal's structure and ground state.", "r²SCAN can give a metal moments that are too large, or that the real one lacks, and can choose the wrong order."], "caution": "The crystal's structure or ground state is in some doubt; see the notes after the results.", "structure": {"cell": {"a": 2.47, "c": 8.147}, "sites": [["Ni", "1a", 0, 0, 0], ["Ni", "2h", "1/3", "2/3", 0.2455], ["Cu", "1f", "2/3", "1/3", 0.5]], "relaxed_in": "r²SCAN", "starting_structure": "a calculated one from the Alexandria database"}, "values": {"unscreened_plasma_energy_of_free_electrons_eV": 6.23, "least_unscreened_plasma_energy_over_polarisations_eV": 5.38, "polarisation_of_plasmon_and_onset": "across c", "lowest_plasmon_eV": null, "interband_onset_eV": null, "reflectance_percent": {"450 nm": 65, "550 nm": 71, "633 nm": 70, "650 nm": 70}, "permittivity_at_633_nm": {"ε1": -14, "ε2": 25}, "interband_ε2": {"0.5 eV": 46, "0.75 eV": 57, "1 eV": 44, "1.25 eV": 34, "1.5 eV": 31, "2 eV": 24, "3 eV": 9.8, "5 eV": 4.5}, "plasmonic_quality_−ε1/ε2_at_633_nm": 0.58, "colour_CIELAB": {"L*": 87, "a*": -2, "b*": 4, "C*": 5}, "sunlight_absorbed_by_an_opaque_piece_percent": 29, "daylight_through_a_10_nm_film_percent": 19, "width_of_hyperbolic_range_eV": 0.0, "absorption_of_a_small_sphere_in_water_um2_per_um3": {"400 to 700 nm": 15, "700 to 1350 nm": 3.6}, "mean_interband_ε2_from_800_to_2500_nm": 42}, "ground_state": {"method": "r²SCAN", "program": "dft", "energy_above_hull_meV_per_atom": 37, "magnetic_order": "ferromagnetic", "kind_of_order_is_decided_in_this_method": false}, "notes_on_the_results": {"notes": ["The free electrons' plasma energy is 6.23 eV (6.6 across c and 5.4 along c). The plasmon is given for light polarised across c, where the crystal conducts best. That polarisation's ε₁ first rises through zero at 4.99 eV, but with an ε₂ of 4.4 that is too damped to count as a plasmon. With such a loss a zero counts only if its width is under a fifth of its energy, and this one's width is 1.29 eV. That polarisation has no plasmon up to 24 eV. By axis, the lowest plasmons are: none under 8 eV (a zero at 4.99 eV is too damped) across c and 4.90 eV along c.", "Up to 8 eV, the mean ε₂ of the transitions between bands has a local peak of 8.9 at 5.9 eV. For light polarised across c, the ε₂ of the transitions between bands is already over 1 at 0.3 eV, the lowest energy that is looked at, so no onset is given.", "At 633 nm, depending on the polarisation, it reflects 69% across c and 72% along c, a contrast of 3 points.", "Between 0.5 and 5 eV, a small sphere of it in water absorbs with its most prominent peak at 4.60 eV, where its cross-section for each volume is 99 μm² per μm³ and ε is −2.1 + 4.5i for the polarisation that absorbs most. The sphere's plasmon needs ε₁ near −3.5 and a small ε₂.", "From 5.44 eV to 5.56 eV, ε₁ is negative for one polarisation and positive for another, and that is the widest of several such stretches. But to count as hyperbolic it has to be larger in size than ε₂ in both, and no such range is 0.05 eV wide. Within that stretch it comes nearest at 5.50 eV, where ε is −0.29 + 5.6i across c and 0.32 + 5.1i along c.", "The remaining notes are on the crystal's structure and ground state.", "Another structure of this formula, one from Alexandria in space group R-3m, lies 11 meV per atom below the crystal.", "The magnetic order is undecided, since the lowest states are too close to rank with confidence."]}, "run_times": {"this_property": ["r²SCAN single point with independent-particle optics (4 atoms, 5,832 k-points, 31 empty bands, spin-polarised): 48 min on 4 vCPUs (AMD EPYC)."]}}